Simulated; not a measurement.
{"formula": "NbMnP", "space_group": "Pnma", "property": "surface energy and work function", "of": {"face": "(2 1 0)", "termination": "P, with Nb at 0.23 Å beneath it as cut"}, "method": {"name": "r²SCAN on a slab", "program": "dft", "known_error": "In our r²SCAN tests on four faces of Fe and Ni, work functions were 0.25 to 1.0 eV too low, and Fe's mean surface energy matched measurement; other magnets' are untested."}, "notes": ["The slab was started in the crystal's magnetic order, and no other was tried at the face.", "The surface stress is rough: in our test on one face of a metal, it went from 0.8 to 1.9 N/m with the mesh and the thickness.", "The moments are sizes, for each element's outermost atoms, however deep those lie. Each is within a sphere whose radius is about 0.4 of its atom's shortest bond, so a change in that bond at the face changes the value by that alone.", "The slab is bare and stoichiometric. A learned potential (PET-OMat) chose its cut and starting positions, from which r²SCAN relaxed it. A reconstruction may have been missed, and no other thickness was tried.", "The remaining notes are on the crystal's structure and ground state.", "r²SCAN can give a metal moments that are too large, or that the real one lacks, and can choose the wrong order."], "structure": {"cell": {"a": 6.22, "b": 3.504, "c": 7.421}, "sites": [["Nb", "4c", 0.0332, 0.25, 0.1669], ["Mn", "4c", 0.1392, 0.25, 0.5611], ["P", "4c", 0.267, 0.25, 0.8678]], "relaxed_in": "r²SCAN", "starting_structure": "a calculated one from the Materials Project", "slab": {"atoms": 60, "thickness_A": 11.6, "surface_cell": {"a": 7.42, "b": 9.37, "gamma": 90.0}}}, "values": {"surface_energy_J_per_m2": 1.79, "work_function_eV": 4.29, "tensile_surface_stress_averaged_over_directions_N_per_m": 1.3, "outer_atoms_move_out_from_slab_middle_A": {"P": 0.06}, "moment_within_spheres_of_topmost_atoms_μB": {"Mn": 3.13}, "their_moment_within_spheres_in_the_crystal_μB": {"Mn": 2.48}}, "ground_state": {"method": "r²SCAN", "program": "dft", "energy_above_hull_meV_per_atom": 0, "magnetic_order": "antiferromagnetic"}, "notes_on_the_results": {"notes": ["The cut breaks 17.3 Nb–Mn (2.80 to 2.98 Å), 11.5 Mn–P (2.34 to 2.37 Å), 11.5 Nb–P (2.57 to 2.61 Å), 8.6 Nb–Nb (3.06 to 3.35 Å) and 2.9 Mn–Mn (2.63 Å) bonds per nm², for the two new faces together."]}, "run_times": {"this_property": ["The learned potential PET-OMat, first guess at the structure, which DFT may not use (12 atoms): 17 s on 4 vCPUs (AMD EPYC).", "The learned potential PET-OMat, screening and relaxations of candidate slabs, 3 runs (at most 96 atoms): from 43 s (1 face) to 3.2 min (13 faces) on 16 vCPUs, summing to 4.7 min.", "r²SCAN relaxation in a fixed cell (60 atoms, 20 k-points, spin-polarised, cell with vacuum, 6 steps): 2.5 min on 16 vCPUs (Intel Xeon).", "r²SCAN single point, 2 runs (spin-polarised): 6 s (12 atoms, 1,344 k-points) and 8 s (60 atoms, 48 k-points, cell with vacuum) on one H100 GPU.", "r²SCAN relaxation in a fixed cell, 4 runs (spin-polarised, cell with vacuum): from 45 s (24 atoms, 66 k-points, 5 steps) to 3.4 min (48 atoms, 30 k-points, 6 steps) on 16 vCPUs (AMD EPYC), summing to 6.9 min.", "r²SCAN single point, 7 runs (spin-polarised): from 38 s (12 atoms, 1,296 k-points) to 2.8 min (48 atoms, 64 k-points, cell with vacuum) on 16 vCPUs (AMD EPYC), summing to 10 min.", "Together these used 6.4 vCPU-hours and 13 s of an H100.", "These runs were for 5 cuts of its faces together."]}}